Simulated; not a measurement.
{"formula": "ScPt2Sn", "space_group": "Fm-3m", "property": "optical response and colour of a metal", "method": {"name": "r²SCAN", "program": "dft", "known_error": "In our tests on 21 metals, its reflectance near 633 nm missed the measured one by 4 percentage points in the median, but by 19 to 28 in copper, TiN and AuAl₂, and in an earlier test by 38 in VN."}, "notes": ["The spectrum is that of independent particles, without local fields or spin–orbit coupling. The free electrons' damping isn't calculated, but taken as 0.1 eV. The transitions between bands are smeared by 0.1 eV, and their lifetimes, which would smooth peaks and dips, are left out.", "A reflectance is a flat surface's at normal incidence, and the colour is that of its mirror reflection in daylight. They and ε are means over polarisations. The film is free-standing and has that mean ε, and the sunlight is AM1.5G. The sphere is far smaller than the wavelength, and a value for a range is a mean over photon energy. The dip is the lowest clear local minimum from 390 to 750 nm, and its place is only rough.", "The lowest plasmon is taken as the first energy at which ε₁ rises through zero with an ε₂ under 2, or under 5 if that zero is sharp. The strongest peak of energy loss can lie far higher. Over 8 eV ε₁ often grazes zero, so the plasmon can be many eV wide, and another zero could have counted. Its energy hasn't been tested against measurement.", "The remaining notes are on the crystal's structure and ground state.", "A real form can lie above another if it is made at high pressure or temperature. DFT can also misrank two forms, as r²SCAN puts rutile above anatase, and hcp Co above bcc."], "caution": "The crystal's structure or ground state is in some doubt; see the notes after the results.", "structure": {"cell": {"a": 6.569}, "sites": [["Sc", "4a", 0, 0, 0], ["Pt", "8c", 0.25, 0.25, 0.25], ["Sn", "4b", 0.5, 0.5, 0.5]], "relaxed_in": "r²SCAN", "starting_structure": "a measured one from the Crystallography Open Database"}, "values": {"unscreened_plasma_energy_of_free_electrons_eV": 5.91, "lowest_plasmon_eV": 13.33, "interband_onset_eV": null, "reflectance_percent": {"450 nm": 30, "550 nm": 40, "633 nm": 67, "650 nm": 70}, "permittivity_at_633_nm": {"ε1": -7.9, "ε2": 6.6}, "dip_in_reflectance": {"wavelength_nm": 450, "reflectance_percent": 30}, "interband_ε2": {"0.5 eV": 73, "0.75 eV": 51, "1 eV": 34, "1.25 eV": 26, "1.5 eV": 16, "2 eV": 5.9, "3 eV": 8.1, "5 eV": 13}, "plasmonic_quality_−ε1/ε2_at_633_nm": 1.2, "colour_CIELAB": {"L*": 73, "a*": 16, "b*": 18, "C*": 24}, "sunlight_absorbed_by_an_opaque_piece_percent": 36, "daylight_through_a_10_nm_film_percent": 53, "absorption_of_a_small_sphere_in_water_um2_per_um3": {"400 to 700 nm": 25, "700 to 1350 nm": 3.9}, "mean_interband_ε2_from_800_to_2500_nm": 38}, "ground_state": {"method": "r²SCAN", "program": "dft", "energy_above_hull_meV_per_atom": 97, "magnetic_order": "none"}, "notes_on_the_results": {"notes": ["The mean ε₁ first rises through zero at 2.37 eV, but with an ε₂ of 6.3 that is too damped to count as a plasmon. The lowest zero that is sharp, or has little loss, is the plasmon at 13.33 eV.", "Up to 8 eV, the mean ε₂ of the transitions between bands has local peaks of 13 at 3.7 eV, 13 at 5.2 eV and 9.4 at 6.7 eV. It is already over 1 at 0.3 eV, the lowest energy that is looked at, so no onset is given. A clear window, in which it stays under 1 just above the plasmon, is looked for only where the plasmon lies under 5 eV.", "Between 0.5 and 5 eV, a small sphere of it in water absorbs with its most prominent peak at 2.16 eV, where its cross-section for each volume is 40 μm² per μm³ and ε is −3.2 + 5.8i. The sphere's plasmon needs ε₁ near −3.5 and a small ε₂.", "The remaining notes are on the crystal's structure and ground state.", "Another structure of this formula, one built by analogy with a form of YPt₂Sn, in space group P6_3/mmc, lies 81 meV per atom below the crystal."]}, "run_times": {"this_property": ["r²SCAN single point with independent-particle optics (4 atoms, 1,024 k-points, 37 empty bands): 1.9 min on 4 vCPUs (AMD EPYC)."]}}